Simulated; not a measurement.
{"formula": "TlNO3", "space_group": "Pnma", "property": "orbital make-up of the electronic states", "method": {"name": "r²SCAN, with Löwdin's projections of the states", "program": "our DFT code", "known_error": "In our tests on 61 crystals, our DFT code and VASP agreed within 0.05 eV on a centre and 1 point on a share nine times in ten, but another choice of orbitals often changes a share by 10 to 60% of itself, and typically moves a centre by 0.1 eV, or by 0.3 for an early metal's d and 0.7 for a metal's p."}, "notes": ["Our DFT code projects the states on free atoms' orbitals, made orthogonal by Löwdin's method, and our own script averages over energy, so counts and shares are approximate.", "A shell's centre is the mean energy of the middle 80% of its filled states, over all its element's atoms, and its marks are the means around their 10% and 90% points. Its count includes its share of the bonds, so a formally empty shell has one too.", "Energies are from the valence-band top, and states are counted down to −12 eV, or −17 for Tl 6s. A shell may have gaps between its marks, so its centre is a mean and needn't be a level. Weight in a distant band can pull a mark far out, and the centre too.", "The shares of the highest filled and the lowest empty state are means over any states that are degenerate with them. Those within 0.3 eV can differ, since a flatter band nearby can outweigh that state.", "The rest of the states lies in shells that aren't named, such as most elements' outer s, or in no orbital, as between the atoms.", "These states are calculated without spin–orbit coupling, which would split Tl 6p.", "The remaining notes are on the crystal's structure and ground state.", "The gap in r²SCAN is typically 20 to 30% too narrow, by our tests."], "caution": "Some of these results are doubtful; see the notes after them.", "structure": {"cell": {"a": 12.215, "b": 7.941, "c": 6.21}, "sites": [["Tl", "8d", 0.1261, 0.0047, 0.2094], ["N", "4c", 0.109, 0.25, 0.7367], ["N", "4c", 0.3608, 0.25, 0.1641], ["O", "4c", 0.0384, 0.25, 0.8866], ["O", "4c", 0.2917, 0.25, 0.011], ["O", "4c", 0.3265, 0.25, 0.3529], ["O", "4c", 0.4604, 0.25, 0.1201], ["O", "8d", 0.1428, 0.1128, 0.6655]], "relaxed_in": "r²SCAN", "starting_structure": "a measured one from the Crystallography Open Database"}, "values": {"filled_shells": {"Tl 6s": {"electrons_per_atom": 1.9, "centre_eV": -2.63, "lower_mark_eV": -4.4, "upper_mark_eV": -0.7}, "Tl 6p": {"electrons_per_atom": 0.5, "centre_eV": -4.59, "lower_mark_eV": -10.1, "upper_mark_eV": -1.5}, "N 2p": {"electrons_per_atom": 1.8, "centre_eV": -7.81, "lower_mark_eV": -8.5, "upper_mark_eV": -7.2}, "O 2p": {"electrons_per_atom": 4.5, "centre_eV": -3.23, "lower_mark_eV": -8.4, "upper_mark_eV": -0.4}}, "shares_within_0.3_eV_of_the_valence_band_top_percent": {"O 2p": 91, "Tl 6s": 7, "Tl 6p": 1, "the rest": 1}, "shares_within_0.3_eV_of_the_conduction_band_bottom_percent": {"O 2p": 40, "N 2p": 34, "Tl 6p": 24, "the rest": 2}, "shares_of_the_highest_filled_state_percent": {"O 2p": 87, "Tl 6s": 11, "N 2p": 1, "the rest": 1}, "shares_of_the_lowest_empty_state_percent": {"O 2p": 34, "N 2p": 32, "Tl 6p": 30, "the rest": 4}}, "ground_state": {"method": "r²SCAN", "program": "our DFT code", "energy_above_hull_meV_per_atom": 0, "magnetic_order": "none"}, "notes_on_the_results": {"notes": ["What a shell has below the lowest energy that is counted, as in the 2s bands of N, O and F, is left out, so its count can be short. That limit may run through a band here, so the marks and centres of Tl 6p may depend on it."]}, "run_times": {"this_property": ["Our DFT code, r²SCAN single point with density of states (40 atoms, 48 k-points, 315-point k-mesh for the density of states): 75 s on 16 vCPUs (AMD EPYC)."]}}